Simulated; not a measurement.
{"formula": "Ge2SbTe4", "space_group": "C2/m", "property": "orbital make-up of the electronic states", "method": {"name": "r²SCAN+rVV10, with Löwdin's projections of the states", "program": "our DFT code", "known_error": "In our tests on 61 crystals, our DFT code and VASP agreed within 0.05 eV on a centre and 1 point on a share nine times in ten, but another choice of orbitals often changes a share by 10 to 60% of itself, and typically moves a centre by 0.1 eV, or by 0.3 for an early metal's d and 0.7 for a metal's p."}, "notes": ["Our DFT code projects the states on free atoms' orbitals, made orthogonal by Löwdin's method, and our own script averages over energy, so counts and shares are approximate.", "A shell's centre is the mean energy of the middle 80% of its filled states, over all its element's atoms, and its marks are the means around their 10% and 90% points. Its count includes its share of the bonds, so a formally empty shell has one too.", "Energies are from the Fermi level, and states are counted down to −17 eV. A shell may have gaps between its marks, so its centre is a mean and needn't be a level. Weight in a distant band can pull a mark far out, and the centre too.", "Densities of states are of both spins, and are converged to about 5%, except beside narrow peaks and in dips. Those at the Fermi level are averaged over about 0.1 eV, so beside a steep edge they take in its tail.", "The rest of the states lies in shells that aren't named, such as most elements' outer s, or in no orbital, as between the atoms.", "These states are calculated without spin–orbit coupling, which would split Sb 5p and Te 5p."], "values": {"filled_shells": {"Ge 4s": {"electrons_per_atom": 1.8, "centre_eV": -7.6, "lower_mark_eV": -11.8, "upper_mark_eV": -1.4}, "Ge 4p": {"electrons_per_atom": 2.2, "centre_eV": null, "lower_mark_eV": null, "upper_mark_eV": -1.5}, "Sb 5s": {"electrons_per_atom": 1.9, "centre_eV": -9.15, "lower_mark_eV": -12.6, "upper_mark_eV": -2.5}, "Sb 5p": {"electrons_per_atom": 2.8, "centre_eV": null, "lower_mark_eV": null, "upper_mark_eV": -1.5}, "Te 5s": {"electrons_per_atom": 1.8, "centre_eV": -11.14, "lower_mark_eV": -12.7, "upper_mark_eV": -6.5}, "Te 5p": {"electrons_per_atom": 4.2, "centre_eV": -2.67, "lower_mark_eV": -6.4, "upper_mark_eV": -0.7}}, "states_at_the_fermi_level_per_eV_per_atom": 0.36, "mean_states_per_eV_per_atom_in_ranges_from_the_fermi_level": {"−1.5 to 0 eV": 0.59, "−0.3 to 0 eV": 0.38, "0 to 0.3 eV": 0.37, "0 to 1.5 eV": 0.28}, "shares_at_the_fermi_level_percent": {"Te 5p": 65, "Ge 4s": 16, "Ge 4p": 6, "Sb 5p": 5, "Sb 5s": 4, "Te 5s": 1, "the rest": 3}, "states_at_the_fermi_level_per_eV_per_atom_of_its_element": {"Ge 4s": 0.2, "Ge 4p": 0.07, "Sb 5s": 0.11, "Sb 5p": 0.12, "Te 5s": 0.008, "Te 5p": 0.41}}, "structure": {"cell": {"a": 16.068, "b": 4.076, "c": 7.153, "beta": 115.79}, "sites": [["Ge", "4i", 0.2544, 0, 0.282], ["Sb", "2a", 0, 0, 0], ["Te", "4i", 0.1291, 0, 0.4662], ["Te", "4i", 0.3694, 0, 0.04]], "relaxed_in": "r²SCAN+rVV10", "starting_structure": "a calculated one from the Alexandria database"}, "ground_state": {"method": "r²SCAN+rVV10", "program": "our DFT code", "energy_above_hull_meV_per_atom": 87, "magnetic_order": "none"}, "notes_on_the_results": {"notes": ["Part of Ge 4p lies far down, among the s bands, which pull its lower mark down to −11.4 eV, and can pull its centre too, which comes out at −4.15 eV, so neither is given as a value.", "Part of Sb 5p lies far down, among the s bands, which pull its lower mark down to −9.9 eV, and can pull its centre too, which comes out at −4.11 eV, so neither is given as a value.", "Within 1.5 eV of the Fermi level the density of states, per eV and atom and averaged over about 0.1 eV, is highest (0.90) at −1.30 eV. Within 1.5 eV of the Fermi level it is lowest (0.091) at +0.55 eV."]}, "run_times": {"this_property": ["Our DFT code, r²SCAN+rVV10 single point with density of states (7 atoms, 486 k-points, 2,890-point k-mesh for the density of states): 49 s on 16 vCPUs (AMD EPYC)."]}}